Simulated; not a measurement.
{"formula": "Ca2Pt6Ge3", "space_group": "P-62m", "property": "relaxed structure and formation energy", "method": {"name": "r²SCAN", "program": "our DFT code", "known_error": "On alloys and other crystals with few anions or none in our tests, it missed measured formation enthalpies by 0.05 eV per atom and volumes by 1.5% on average. Its competing phases and elements may have used any of our builds. Put on one zero, their energies agreed within 0.13 meV per atom in nine of ten, but about one magnetic run in fifty ended in another state."}, "notes": ["A learned potential took the relaxation's first steps, and DFT finished it. No distortion of lower symmetry was looked for, except any that an order of spins or orbitals brings, so the crystal may be unstable against one.", "The values with spin–orbit coupling rest on a further run, with no atom moved. All the others leave it out. In our tests on six compounds, our DFT code and VASP differed by 0.01 eV per atom on average in the coupling's effect on the formation energy.", "The hull is built from a list of measured and predicted phases of these elements, in the same method. Most of those were relaxed by a learned potential and then loosely by DFT, which in a few left the potential's cell as it was.", "In our tests the cohesive energies of 22 transition metals missed by 0.4 eV per atom on average, and a compound carries its elements' errors in proportion.", "The states at the Fermi level are averaged over about 0.1 eV.", "A label such as Pt1 counts that element's sites, in the structure's order.", "The formation energy is relative to fcc Ca, fcc Pt and diamond Ge.", "Our list of phases has no other structure of this formula, so none was compared."], "structure": {"cell": {"a": 7.401, "c": 4.255}, "sites": [["Ca", "2c", "1/3", "2/3", 0], ["Pt", "3f", 0.2146, 0, 0], ["Pt", "3g", 0.7046, 0, 0.5], ["Ge", "3g", 0.379, 0, 0.5]], "relaxed_in": "r²SCAN", "before_relaxation": {"source": "a calculated one from the Alexandria database", "space_group": "P-62m", "cell": {"a": 7.454, "c": 4.309}, "sites": [["Ca", "2c", "1/3", "2/3", 0], ["Pt", "3f", 0.2146, 0, 0], ["Pt", "3g", 0.7047, 0, 0.5], ["Ge", "3g", 0.3789, 0, 0.5]]}}, "values": {"formation_energy_eV_per_atom": -0.762, "energy_above_hull_meV_per_atom": 55, "cohesive_energy_eV_per_atom": 5.3, "band_gap_eV": 0.0, "states_at_fermi_level_per_eV_per_atom": 0.39, "unenhanced_sommerfeld_coefficient_mJ_per_K2_per_mol_of_atoms": 0.92, "density_g_per_cm3": 12.08, "volume_Å3_per_atom": 18.35, "magnetic_order": "none", "formation_energy_with_spin_orbit_eV_per_atom": -0.731, "band_gap_with_spin_orbit_eV": 0.0, "states_at_fermi_level_with_spin_orbit_per_eV_per_atom": 0.38, "dimensions_of_bonding": 3, "is_polar": false, "nearest_neighbours_Å": {"Pt–Ge": 2.41, "Ca–Pt": 3.0}, "neighbours": {"Ca": "9 Pt (3 at 3.00 and 6 at 3.37 Å) and 6 Ge at 3.15 Å", "Pt1": "2 Ge at 2.45 Å (120° apart), 6 Pt (2 at 2.75 and 4 at 2.89 Å) and 2 Ca at 3.00 Å", "Pt2": "3 Ge (1 at 2.41 and 2 at 2.55 Å), 4 Pt at 2.89 Å and 4 Ca at 3.37 Å", "Ge": "5 Pt (1 at 2.41, 2 at 2.45 and 2 at 2.55 Å) and 4 Ca at 3.15 Å"}, "lowest_mixture_of_other_formulas": [{"formula": "CaPt3Ge2", "space_group": "C2/m", "share_of_atoms": 0.545, "formation_energy_eV_per_atom": -0.8, "structure_is_from": "Alexandria"}, {"formula": "CaPt3Ge", "space_group": "P4mm", "share_of_atoms": 0.455, "formation_energy_eV_per_atom": -0.838, "structure_is_from": "our own calculations"}], "energy_above_that_mixture_meV_per_atom": 55}, "notes_on_the_results": {"notes": ["No lower state came from starting with parallel spins."]}, "run_times": {"relaxation_and_ground_state": ["The learned potential PET-MAD, first guess at the structure, which DFT may not use (11 atoms): 13 s on 4 vCPUs (AMD EPYC).", "Our DFT code, r²SCAN single point, 5 runs (11 atoms): from 16 s (200 k-points, light settings) to 52 s (200 k-points, spin-polarised, light settings) on 4 vCPUs (Intel Xeon), summing to 2.7 min.", "Our DFT code, r²SCAN relaxation (11 atoms, 225 k-points, 5 steps): 11 s on 16 vCPUs (AMD EPYC).", "Our DFT code, r²SCAN single point with band energies (11 atoms, 243 k-points, bands at 120 k-points): 18 s on 16 vCPUs (AMD EPYC).", "Our DFT code, r²SCAN single point with density of states (11 atoms, 112 k-points, 896-point k-mesh for the density of states): 31 s on 4 vCPUs (Intel Xeon).", "Our DFT code, r²SCAN+SOC single point with density of states (11 atoms, 112 k-points, 896-point k-mesh for the density of states): 31 s on 16 vCPUs (Intel Xeon).", "Together these used 30 vCPU-minutes."]}}